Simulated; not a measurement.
{"formula": "Sr3Au2Bi2", "space_group": "C2/m", "property": "plasma frequency and Fermi velocity", "method": {"name": "r²SCAN+rVV10", "program": "The DFT code and BoltzTraP2 26.3.1", "known_error": "In our tests on 28 metals, its plasma frequencies missed the measured ones by 13% in the median and were mostly too high, most of all in the magnets Fe and FeSn, at 1.7 and 2.6 times the measured."}, "notes": ["BoltzTraP2 interpolated the bands from 741 irreducible k-points. The sums over the Fermi surface are at 300 K, without spin–orbit coupling. The plasma frequency is Drude's, unscreened. All electrons are taken to have one mean free path λ, which isn't calculated. Correlations that make electrons heavier are left out."], "structure": {"cell": {"a": 11.818, "b": 4.77, "c": 8.155, "beta": 108.87}, "sites": [["Sr", "2a", 0, 0, 0], ["Sr", "4i", 0.1664, 0, 0.6554], ["Au", "4i", 0.3101, 0, 0.0557], ["Bi", "4i", 0.4517, 0, 0.6692]], "relaxed_in": "r²SCAN+rVV10", "starting_structure": "a calculated one from the Alexandria database"}, "values": {"plasma_frequency_eV": 3.2, "rms_fermi_velocity_1e5_m_per_s": 5.5, "resistivity_times_mean_free_path_1e-16_ohm_m2": 30.4, "lowest_plasma_frequency_eV": 1.57, "highest_plasma_frequency_eV": 4.19, "resistivity_times_mean_free_path_along_best_axis_1e-16_ohm_m2": 18.7, "resistivity_times_mean_free_path_along_worst_axis_1e-16_ohm_m2": 87.0}, "ground_state": {"method": "r²SCAN+rVV10", "program": "dft", "energy_above_hull_meV_per_atom": 56, "magnetic_order": "none"}, "notes_on_the_results": {"notes": ["The plasma frequency is 4.19 eV at 20° from c, 3.28 along b and 1.57 along [101], with a root mean square of 3.20. On their own k-mesh, these sums have 0.40 states per eV and atom at the Fermi level.", "The resistivity times λ is 18.7 × 10⁻¹⁶ Ω m² at 19° from [10−1], 29.7 along b and 87.0 at 2° from [101], with a harmonic mean of 30.4."]}, "run_times": {"this_property": ["r²SCAN+rVV10 single point with band energies, 5 runs (7 atoms, 240 k-points): from 11 s (bands at 113 k-points) to 20 s (bands at 320 k-points) on 16 vCPUs (AMD EPYC), summing to 79 s.", "BoltzTraP2, band interpolation and Boltzmann transport, 3 runs (7 atoms, 3 bands): from 3 s (113 irreducible k-points) to 4 s (741 irreducible k-points) on 4 vCPUs (AMD EPYC), summing to 11 s.", "Together these used 22 vCPU-minutes."]}}